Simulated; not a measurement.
{"material": "Pt₃Sn(111) on NiSi₂(110) (fluorite structure)", "family": "metal films on ceramics with which they would react", "design": {"metal": "Pt3Sn(111)", "substrate": "NiSi2(110)"}, "interface": "Pt₃Sn(111) on NiSi₂(110) (fluorite structure)", "metal_structure": "L1₂", "model": "A clean film on a clean face, at 0 K. It is strained to a common cell with at least six of its atoms to a layer, and never to a smaller one or a multiple of that, even where the two lattices match, so it usually meets the face at many different sites. The work of adhesion is the work to part them, or twice the metal's surface energy if that is less. The contact angle follows from it by the Young–Dupré equation.", "method": "r²SCAN+rVV10 with PAW at 450 eV, in the DFT code. The learned potential PET-MAD searched for the face's reconstruction and the film's placing, and DFT relaxed the lowest that it found, with the ceramic's lower half held and the film's outer layers rigid. There is no dipole correction. The metal's surface energy is for the film's own strain, by r²SCAN+rVV10, with its own PAW datasets and a smooth cutoff centred on 570 eV. The crystal was strained in the plane as the film is, and its planes' spacing was relaxed. A slab of eight such planes, with one cell in the plane and so no room to reconstruct, was relaxed along its normal, and counted from that crystal. Left free, its planes had moved sideways by under 0.5 Å. With no strain that method gives 1.71 J/m², against 1.71 at 450 eV in the DFT code. Each material's crystal, the ceramic's surface energy and an insulator's band edges were calculated once beforehand, and aren't among this design's timed runs. The crystals and edges are from the DFT code, and a surface energy whose method isn't given above is from the DFT code.", "check_against_measurements": {"summary": "This method failed its check. On 45 pairs that would react, changes in the work of adhesion were 1.3 J/m² from those of liquid drops, mostly read at second hand, where 0.45 was allowed and predicting none gives 0.94. Under half of the large changes had the right sign. The drops' works were divided by 0.78, for temperature. A real drop lies on the products of its reaction, while this film lies on the unreacted crystal. The angle was not scored, and the height and any barrier are unchecked.", "properties": {}}, "warnings": ["The film is perfectly ordered, and none of its elements is let gather at a face. Its contact angle is only formal."], "caution": "Some of these results are doubtful; see the notes after them.", "work_of_adhesion_J_per_m2": 2.77, "work_to_part_J_per_m2": 2.83, "work_to_part_before_sides_relax_J_per_m2": 3.75, "work_to_part_by_PET_MAD_J_per_m2": 2.3, "given_back_as_sides_relax_J_per_m2": {"film": 0.71, "ceramic": 0.21}, "contact_angle_degrees": 0, "metal_surface_energy_J_per_m2": 1.39, "ceramic_surface_energy_mean_of_both_faces_J_per_m2": 1.48, "first_layer_above_highest_ceramic_atom_angstrom": 2.05, "first_layer_to_nearest_ceramic_atom": {"Pt–Ni": {"least_angstrom": 2.6, "mean_angstrom": 2.88, "film_atoms": 12, "film_atoms_near_the_least": 9, "near_means_within_angstrom": 0.35}, "Pt–Si": {"least_angstrom": 2.31, "mean_angstrom": 2.43, "film_atoms": 12, "film_atoms_near_the_least": 12, "near_means_within_angstrom": 0.35}, "Sn–Ni": {"least_angstrom": 3.01, "mean_angstrom": 3.34, "film_atoms": 4, "film_atoms_near_the_least": 1, "near_means_within_angstrom": 0.35}, "Sn–Si": {"least_angstrom": 2.93, "mean_angstrom": 3.09, "film_atoms": 4, "film_atoms_near_the_least": 3, "near_means_within_angstrom": 0.35}}, "in_the_top_angstrom_of_a_cell_of_the_bare_face": "2 Si and 1 Ni", "area_angstrom2": 102.2, "film_principal_strains": [-0.0323, -0.0519], "angle_as_laid_between_film_shortest_in_plane_bond_and_face_shortest_repeat_degrees": 29.5, "k_mesh": [5, 2, 1], "crystals": ["NiSi₂ is indexed in Fm-3m, with a = 5.376 Å, as DFT relaxed it. It started from the Crystallography Open Database's entry 1537763, which PET-MAD relaxed first.", "Pt₃Sn is indexed in Pm-3m, with a = 4.010 Å, as DFT relaxed it. It started from the Crystallography Open Database's entry 1523555, which PET-MAD relaxed first."], "structure_relaxed_by_PET_MAD": {"cell_angstrom": [[0.0, 5.376, 0.0], [-19.008, 0.0, 0.0], [0.0, 0.0, 28.292]], "elements": ["Ni", "Ni", "Ni", "Ni", "Ni", "Si", "Si", "Si", "Si", "Si", "Si", "Si", "Si", "Si", "Si", "Ni", "Ni", "Ni", "Ni", "Ni", "Si", "Si", "Si", "Si", "Si", "Si", "Si", "Si", "Si", "Si", "Ni", "Ni", "Ni", "Ni", "Ni", "Si", "Si", "Si", "Si", "Si", "Si", "Si", "Si", "Si", "Si", "Ni", "Ni", "Ni", "Ni", "Ni", "Si", "Si", "Si", "Si", "Si", "Si", "Si", "Si", "Si", "Si", "Ni", "Ni", "Ni", "Ni", "Ni", "Si", "Si", "Si", "Si", "Si", "Si", "Si", "Si", "Si", "Si", "Pt", "Pt", "Pt", "Pt", "Pt", "Pt", "Pt", "Pt", "Pt", "Pt", "Pt", "Pt", "Sn", "Sn", "Sn", "Sn", "Pt", "Pt", "Pt", "Pt", "Pt", "Pt", "Pt", "Pt", "Pt", "Pt", "Pt", "Pt", "Sn", "Sn", "Sn", "Sn", "Pt", "Pt", "Pt", "Pt", "Pt", "Pt", "Pt", "Pt", "Pt", "Pt", "Pt", "Pt", "Sn", "Sn", "Sn", "Sn", "Pt", "Pt", "Pt", "Pt", "Pt", "Pt", "Pt", "Pt", "Pt", "Pt", "Pt", "Pt", "Sn", "Sn", "Sn", "Sn"], "positions_angstrom": [[-13.308, 2.687, 5.594], [-9.506, 2.687, 5.594], [-5.705, 2.687, 5.594], [-1.903, 2.687, 5.594], [-17.11, 2.687, 5.594], [-15.209, 1.258, 5.5], [-11.407, 1.258, 5.5], [-7.606, 1.258, 5.5], [-3.804, 1.258, 5.5], [-0.002, 1.258, 5.5], [-15.209, 4.116, 5.5], [-11.407, 4.116, 5.5], [-7.606, 4.116, 5.5], [-3.804, 4.116, 5.5], [-0.002, 4.116, 5.5], [-15.205, 5.376, 7.509], [-11.404, 5.376, 7.509], [-7.602, 5.376, 7.509], [-3.801, 5.376, 7.509], [-19.007, 5.376, 7.509], [-13.305, 4.031, 7.402], [-9.504, 4.031, 7.402], [-5.702, 4.031, 7.402], [-1.9, 4.031, 7.402], [-17.107, 4.031, 7.402], [-13.305, 1.345, 7.402], [-9.504, 1.345, 7.402], [-5.702, 1.345, 7.402], [-1.901, 1.345, 7.402], [-17.107, 1.345, 7.402], [-13.305, 2.688, 9.35], [-9.504, 2.688, 9.35], [-5.702, 2.688, 9.35], [-1.901, 2.688, 9.35], [-17.107, 2.688, 9.35], [-15.206, 1.344, 9.35], [-11.405, 1.344, 9.35], [-7.603, 1.344, 9.35], [-3.802, 1.344, 9.35], [0.0, 1.344, 9.35], [-15.206, 4.032, 9.35], [-11.405, 4.032, 9.35], [-7.603, 4.032, 9.35], [-3.802, 4.032, 9.35], [0.0, 4.032, 9.35], [-15.195, 5.366, 11.263], [-11.416, 5.363, 11.273], [-7.606, 5.408, 11.22], [-3.802, 5.364, 11.296], [0.005, 5.366, 11.262], [-13.301, 3.995, 11.292], [-9.495, 4.09, 11.175], [-5.718, 4.084, 11.2], [-1.898, 4.004, 11.281], [-17.097, 4.031, 11.245], [-13.307, 1.32, 11.266], [-9.519, 1.346, 11.211], [-5.694, 1.367, 11.245], [-1.892, 1.304, 11.246], [-17.099, 1.279, 11.193], [-13.272, 2.586, 13.112], [-9.47, 2.756, 12.918], [-5.768, 2.79, 12.987], [-1.901, 2.576, 13.068], [-17.08, 2.621, 12.948], [-15.224, 1.222, 13.313], [-11.296, 1.384, 13.155], [-7.613, 1.502, 13.004], [-3.897, 1.422, 13.153], [-18.931, 1.205, 13.329], [-15.164, 3.872, 13.067], [-11.373, 4.024, 13.199], [-7.649, 4.229, 13.223], [-3.809, 4.016, 13.238], [-19.015, 3.846, 13.028], [-14.57, 7.541, 15.577], [-28.711, 4.404, 14.937], [-24.037, 7.02, 15.265], [-19.355, 4.806, 15.109], [-17.054, 6.411, 15.02], [-31.222, 3.526, 15.41], [-26.52, 5.931, 15.112], [-21.823, 3.521, 15.402], [-14.766, 4.864, 15.132], [-29.052, 7.069, 15.256], [-24.384, 4.373, 15.068], [-19.528, 7.498, 15.557], [-17.052, 3.615, 15.728], [-31.386, 6.074, 15.836], [-26.59, 3.09, 15.913], [-21.718, 6.077, 15.857], [-16.281, 4.755, 18.059], [-30.517, 7.385, 18.036], [-25.774, 4.699, 17.921], [-21.052, 7.46, 18.125], [-18.687, 3.483, 17.977], [-13.943, 6.091, 18.075], [-28.188, 3.386, 18.076], [-23.444, 6.126, 18.05], [-16.338, 7.428, 17.932], [-30.578, 4.681, 18.064], [-25.827, 7.358, 18.169], [-21.088, 4.749, 18.1], [-18.682, 6.138, 17.942], [-13.932, 3.398, 18.003], [-28.193, 6.025, 17.781], [-23.444, 3.407, 17.738], [-17.89, 7.422, 20.477], [-32.145, 4.733, 20.477], [-27.393, 7.422, 20.477], [-22.641, 4.733, 20.477], [-15.513, 3.389, 20.477], [-29.769, 6.078, 20.477], [-25.017, 3.389, 20.477], [-20.265, 6.078, 20.477], [-17.89, 4.733, 20.477], [-32.145, 7.422, 20.477], [-27.393, 4.733, 20.477], [-22.641, 7.422, 20.477], [-15.513, 6.078, 20.477], [-29.769, 3.389, 20.477], [-25.017, 6.078, 20.477], [-20.265, 3.389, 20.477], [-14.722, 7.422, 22.792], [-28.977, 4.733, 22.792], [-24.225, 7.422, 22.792], [-19.473, 4.733, 22.792], [-17.097, 6.078, 22.792], [-31.353, 3.389, 22.792], [-26.601, 6.078, 22.792], [-21.849, 3.389, 22.792], [-14.722, 4.733, 22.792], [-28.977, 7.422, 22.792], [-24.225, 4.733, 22.792], [-19.473, 7.422, 22.792], [-17.097, 3.389, 22.792], [-31.353, 6.078, 22.792], [-26.601, 3.389, 22.792], [-21.849, 6.078, 22.792]]}, "structure_relaxed_by_DFT": {"cell_angstrom": [[0.0, 5.376, 0.0], [-19.008, 0.0, 0.0], [0.0, 0.0, 28.292]], "elements": ["Ni", "Ni", "Ni", "Ni", "Ni", "Si", "Si", "Si", "Si", "Si", "Si", "Si", "Si", "Si", "Si", "Ni", "Ni", "Ni", "Ni", "Ni", "Si", "Si", "Si", "Si", "Si", "Si", "Si", "Si", "Si", "Si", "Ni", "Ni", "Ni", "Ni", "Ni", "Si", "Si", "Si", "Si", "Si", "Si", "Si", "Si", "Si", "Si", "Ni", "Ni", "Ni", "Ni", "Ni", "Si", "Si", "Si", "Si", "Si", "Si", "Si", "Si", "Si", "Si", "Ni", "Ni", "Ni", "Ni", "Ni", "Si", "Si", "Si", "Si", "Si", "Si", "Si", "Si", "Si", "Si", "Pt", "Pt", "Pt", "Pt", "Pt", "Pt", "Pt", "Pt", "Pt", "Pt", "Pt", "Pt", "Sn", "Sn", "Sn", "Sn", "Pt", "Pt", "Pt", "Pt", "Pt", "Pt", "Pt", "Pt", "Pt", "Pt", "Pt", "Pt", "Sn", "Sn", "Sn", "Sn", "Pt", "Pt", "Pt", "Pt", "Pt", "Pt", "Pt", "Pt", "Pt", "Pt", "Pt", "Pt", "Sn", "Sn", "Sn", "Sn", "Pt", "Pt", "Pt", "Pt", "Pt", "Pt", "Pt", "Pt", "Pt", "Pt", "Pt", "Pt", "Sn", "Sn", "Sn", "Sn"], "positions_angstrom": [[-13.308, 2.687, 5.594], [-9.506, 2.687, 5.594], [-5.705, 2.687, 5.594], [-1.903, 2.687, 5.594], [-17.11, 2.687, 5.594], [-15.209, 1.258, 5.5], [-11.407, 1.258, 5.5], [-7.606, 1.258, 5.5], [-3.804, 1.258, 5.5], [-0.002, 1.258, 5.5], [-15.209, 4.116, 5.5], [-11.407, 4.116, 5.5], [-7.606, 4.116, 5.5], [-3.804, 4.116, 5.5], [-0.002, 4.116, 5.5], [-15.205, 5.376, 7.509], [-11.404, 5.376, 7.509], [-7.602, 5.376, 7.509], [-3.801, 5.376, 7.509], [-19.007, 5.376, 7.509], [-13.305, 4.031, 7.402], [-9.504, 4.031, 7.402], [-5.702, 4.031, 7.402], [-1.9, 4.031, 7.402], [-17.107, 4.031, 7.402], [-13.305, 1.345, 7.402], [-9.504, 1.345, 7.402], [-5.702, 1.345, 7.402], [-1.901, 1.345, 7.402], [-17.107, 1.345, 7.402], [-13.305, 2.688, 9.35], [-9.504, 2.688, 9.35], [-5.702, 2.688, 9.35], [-1.901, 2.688, 9.35], [-17.107, 2.688, 9.35], [-15.206, 1.344, 9.35], [-11.405, 1.344, 9.35], [-7.603, 1.344, 9.35], [-3.802, 1.344, 9.35], [0.0, 1.344, 9.35], [-15.206, 4.032, 9.35], [-11.405, 4.032, 9.35], [-7.603, 4.032, 9.35], [-3.802, 4.032, 9.35], [0.0, 4.032, 9.35], [-15.196, 5.357, 11.248], [-11.419, 5.361, 11.248], [-7.606, 5.41, 11.224], [-3.818, 5.374, 11.297], [0.004, 5.364, 11.251], [-13.304, 3.992, 11.285], [-9.503, 4.085, 11.156], [-5.72, 4.075, 11.198], [-1.908, 4.015, 11.266], [-17.1, 4.039, 11.237], [-13.316, 1.315, 11.27], [-9.526, 1.338, 11.202], [-5.705, 1.385, 11.26], [-1.89, 1.301, 11.247], [-17.097, 1.269, 11.193], [-13.275, 2.586, 13.104], [-9.515, 2.748, 12.894], [-5.785, 2.815, 13.018], [-1.911, 2.59, 13.035], [-17.082, 2.622, 12.937], [-15.222, 1.252, 13.291], [-11.315, 1.368, 13.121], [-7.636, 1.519, 12.988], [-3.907, 1.442, 13.138], [-18.94, 1.233, 13.334], [-15.168, 3.875, 13.038], [-11.386, 4.022, 13.164], [-7.708, 4.217, 13.212], [-3.817, 4.018, 13.235], [-19.014, 3.842, 12.981], [-14.561, 7.582, 15.593], [-28.669, 4.437, 14.869], [-24.003, 7.034, 15.294], [-19.334, 4.833, 15.047], [-17.039, 6.435, 15.05], [-31.188, 3.586, 15.382], [-26.486, 5.976, 15.1], [-21.777, 3.596, 15.362], [-14.768, 4.9, 15.073], [-29.083, 7.093, 15.244], [-24.379, 4.394, 15.087], [-19.49, 7.537, 15.577], [-17.038, 3.639, 15.767], [-31.399, 6.114, 15.873], [-26.603, 3.108, 15.925], [-21.684, 6.135, 15.895], [-16.301, 4.804, 18.074], [-30.495, 7.397, 18.082], [-25.778, 4.747, 17.922], [-21.056, 7.508, 18.173], [-18.689, 3.506, 18.035], [-13.944, 6.099, 18.121], [-28.181, 3.415, 18.122], [-23.448, 6.169, 18.107], [-16.317, 7.476, 18.022], [-30.574, 4.687, 18.086], [-25.809, 7.412, 18.204], [-21.088, 4.785, 18.135], [-18.681, 6.172, 17.917], [-13.926, 3.418, 18.005], [-28.181, 6.043, 17.722], [-23.438, 3.455, 17.642], [-17.883, 7.436, 20.514], [-32.138, 4.748, 20.514], [-27.387, 7.436, 20.514], [-22.635, 4.748, 20.514], [-15.507, 3.404, 20.514], [-29.762, 6.092, 20.514], [-25.01, 3.404, 20.514], [-20.259, 6.092, 20.514], [-17.883, 4.748, 20.514], [-32.138, 7.436, 20.514], [-27.387, 4.748, 20.514], [-22.635, 7.436, 20.514], [-15.507, 6.092, 20.514], [-29.762, 3.404, 20.514], [-25.01, 6.092, 20.514], [-20.259, 3.404, 20.514], [-14.715, 7.436, 22.829], [-28.97, 4.748, 22.829], [-24.219, 7.436, 22.829], [-19.467, 4.748, 22.829], [-17.091, 6.092, 22.829], [-31.346, 3.404, 22.829], [-26.594, 6.092, 22.829], [-21.843, 3.404, 22.829], [-14.715, 4.748, 22.829], [-28.97, 7.436, 22.829], [-24.219, 4.748, 22.829], [-19.467, 7.436, 22.829], [-17.091, 3.404, 22.829], [-31.346, 6.092, 22.829], [-26.594, 3.404, 22.829], [-21.843, 6.092, 22.829]]}, "work_of_adhesion_is_capped": "The calculated work to part is larger than the metal's own work of cohesion, so the work of adhesion is the latter. The work to part is the interface's, and a margin of under about 0.1 J/m² doesn't settle which would break first.", "notes_on_the_results": {"warnings": ["To fit the cell, the film's area is reduced by over 5%. The metal's surface energy is that strained film's. The comparison with measurements used unstrained ones, so it doesn't test this one.", "The work to part, the contact angle and any cap on the work of adhesion are the strained film's too. A thick film or a drop would shed the strain, and its values would need a less strained cell.", "By PET-MAD's energies of known phases, these two would react, by 0.29 eV an atom. This is their contact before any new phase has grown."]}, "run_times": ["search of a film's placings with PET-MAD (139 atoms): 207 s on 16 vCPUs (AMD EPYC).", "r²SCAN+rVV10 relaxation of a slab, 5 runs (64 to 139 atoms): 39 to 2,265 s each on 16 vCPUs (AMD EPYC, Intel Xeon).", "r²SCAN+rVV10 relaxation of a metal's crystal and slab, 4 runs (32 atoms): 96 to 355 s each on 16 vCPUs (AMD EPYC, Intel Xeon)."]}